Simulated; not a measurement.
{"formula": "Ti6MnAs2", "space_group": "P-62m", "property": "orbital make-up of the electronic states", "method": {"name": "r²SCAN, with Löwdin's projections of the states", "program": "our DFT code", "known_error": "In our tests on 61 crystals, our DFT code and VASP agreed within 0.05 eV on a centre and 1 point on a share nine times in ten, but another choice of orbitals often changes a share by 10 to 60% of itself, and typically moves a centre by 0.1 eV, or by 0.3 for an early metal's d and 0.7 for a metal's p."}, "notes": ["Our DFT code projects the states on free atoms' orbitals, made orthogonal by Löwdin's method, and our own script averages over energy, so counts and shares are approximate.", "A shell's centre is the mean energy of the middle 80% of its filled states, over all its element's atoms, and its marks are the means around their 10% and 90% points. Its count includes its share of the bonds, so a formally empty shell has one too.", "Energies are from the Fermi level, and states are counted down to −12 eV, or −17 for Ti 3d, As 4s and As 4p. A shell may have gaps between its marks, so its centre is a mean and needn't be a level. Weight in a distant band can pull a mark far out, and the centre too.", "Densities of states are of both spins, and are converged to about 5%, except beside narrow peaks and in dips. Those at the Fermi level are averaged over about 0.1 eV, so beside a steep edge they take in its tail.", "The rest of the states lies in shells that aren't named, such as most elements' outer s, or in no orbital, as between the atoms. Most metals' empty p shells aren't projected on, so their neighbours' counts and shares take in part of that weight.", "The remaining notes are on the crystal's structure and ground state.", "r²SCAN can give a metal moments that are too large, or that the real one lacks, and can choose the wrong order."], "values": {"filled_shells": {"Ti 3d": {"electrons_per_atom": 3.0, "centre_eV": -1.56, "lower_mark_eV": -4.2, "upper_mark_eV": -0.3}, "Mn 3d": {"electrons_per_atom": 5.9, "centre_eV": -2.22, "lower_mark_eV": -3.0, "upper_mark_eV": -0.8}, "As 4s": {"electrons_per_atom": 1.6, "centre_eV": -11.96, "lower_mark_eV": -12.6, "upper_mark_eV": -9.6}, "As 4p": {"electrons_per_atom": 3.9, "centre_eV": -4.11, "lower_mark_eV": -5.6, "upper_mark_eV": -2.0}}, "states_at_the_fermi_level_per_eV_per_atom": 0.65, "mean_states_per_eV_per_atom_in_ranges_from_the_fermi_level": {"−1.5 to 0 eV": 0.97, "−0.3 to 0 eV": 0.81, "0 to 0.3 eV": 0.67, "0 to 1.5 eV": 0.89}, "shares_at_the_fermi_level_percent": {"Ti 3d": 82, "Mn 3d": 9, "As 4p": 2, "the rest": 7}, "states_at_the_fermi_level_per_eV_per_atom_of_its_element": {"Ti 3d": 0.81, "Mn 3d": 0.51, "As 4s": 0.006, "As 4p": 0.062}}, "structure": {"cell": {"a": 6.907, "c": 3.445}, "sites": [["Ti", "3f", 0.412, 0, 0], ["Ti", "3g", 0.7515, 0, 0.5], ["Mn", "1a", 0, 0, 0], ["As", "2d", "1/3", "2/3", 0.5]], "relaxed_in": "r²SCAN", "starting_structure": "a calculated one from the Open Quantum Materials Database"}, "ground_state": {"method": "r²SCAN", "program": "our DFT code", "energy_above_hull_meV_per_atom": 38, "magnetic_order": "ferromagnetic"}, "notes_on_the_results": {"notes": ["Within 1.5 eV of the Fermi level the density of states, per eV and atom and averaged over about 0.1 eV, is highest (1.43) at the upper end of that range. Within 1.5 eV of the Fermi level it is lowest (0.50) at −1.30 eV."]}, "run_times": {"this_property": ["Our DFT code, r²SCAN single point with density of states (9 atoms, 360 k-points, 2,299-point k-mesh for the density of states, spin-polarised): 50 s on 16 vCPUs (AMD EPYC)."]}}